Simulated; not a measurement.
{"fragment": "CH3N(CH2)CH3", "formula": "C3H8N", "face": "Ir(111)", "about": "Part of a network of reactions for the thermal atomic layer deposition of Ir on itself. The slab was cut from the crystal at rev-vdW-DF2's lattice (a = 3.859 Å), and is 11.1 Å thick, with its lowest 67% of atoms held. In rev-vdW-DF2's tests of this slab with Cl, CO and an adatom, a finer k-mesh than the energies' moved an energy of adsorption by up to 0.02 eV (1.0%), a wider cell (where the site was the same) by 0.05 eV (2.3%), and more held layers by 0.06 eV (2.9%), where the percentages are of those energies' mean size.", "method": "Plane-wave PAW DFT. rev-vdW-DF2 made the structures and vibrations, from starts that learned potentials proposed, and r²SCAN+rVV10, optB88-vdW and RPBE are single points on those structures. optB88-vdW is close kin to rev-vdW-DF2, so their agreement shows little, and RPBE has no dispersion, so it binds large fragments too weakly. A star marks what is adsorbed. Each fragment is alone in its cell on a clean face, where a film that grows is crowded and rough. Energies are electronic, with no zero-point energy unless they say so. The slab is Ir96, with its lowest 64 atoms held, in a cell of 1.03 nm² by 27.5 Å, with a dipole correction. Its k-mesh is 2×2 shifted for structures and 3×3 shifted for energies, which are extrapolated from a Gaussian smearing of 0.2 eV. Each energy had a search for lower electronic states. rev-vdW-DF2's also tested for a magnet, and the other methods have spin only where it found one. Free molecules and solids were relaxed in rev-vdW-DF2 too, in cells and meshes of their own, and each method has one cutoff for them and the slab. Atoms count as bonded within 1.22 times the sum of their covalent radii plus 0.1 Å, and hollows of different stacking aren't told apart. Wavenumbers are with the slab held still, so by the reduced mass the stretch of a bond to one of its atoms is too low, by up to about half where that atom is much the lighter.", "search": "The learned potential PET-MAD relaxed 112 starts, which were made by docking it at random sites. It then tried 64 changes to the lowest. Another learned potential relaxed 144 more starts. DFT relaxed 2 of the proposed structures.", "known_errors": ["Against 9 binding energies of H, O and small molecules on Ru, Rh and Ir, derived from measurements, the mean absolute error was 0.33 eV (29% of the mean size) in rev-vdW-DF2, 0.49 (43%) in r²SCAN+rVV10, 0.33 (29%) in optB88-vdW and 0.29 (25%) in RPBE. In rev-vdW-DF2, all of them were too strong. RPBE's error is mostly that of NH₃ and two alkanes, which it binds too weakly or not at all. In rev-vdW-DF2, 7 differences between them of over 0.2 eV (0.61 on average) were 25% off, and 100% had the right sign. So rev-vdW-DF2 missed our pass mark (0.2 eV and 25%, with differences under 50% off and 85% right in sign). Trends between faces are barely tested. No measured case had a halogen, a precursor or a large ligand, or was on Mo or a compound.", "A random 75 early fragments were searched again, about three times as hard and from another seed. In rev-vdW-DF2 that found a state over 0.1 eV lower (3% of a mean formation energy) in 6 of them, by at most 0.8 eV. The larger ones among them had had about 50 to 65 starts on PET-MAD, where later ones have 112."], "formation_energy_eV": {"reaction": "3 CH4(g) + NH3(g) → CH3N(CH2)CH3* + 3.5 H2(g)", "rev-vdW-DF2": 1.41, "r²SCAN+rVV10": 1.49, "optB88-vdW": 1.39, "RPBE": 3.22, "range": "1.83 eV, 97% of their mean size (0.10 eV without RPBE)", "signs": "agree"}, "in_rev-vdW-DF2": {"bonded": "C to 1 Ir; N to 1 Ir", "bonds_to_the_slab_Å": {"C1–Ir(s)": [2.1], "N4–Ir(s)": [2.19]}, "own_bonds_Å": {"C1–N4": 1.51, "N4–C5": 1.49, "N4–C9": 1.49}, "bader_charge_e": 0.05, "bader_charges_e": {"C1": 0.13, "N4": -0.89, "C5": 0.28, "C9": 0.28}, "work_function_eV": {"clean": 5.75, "with_it": 4.52}, "d_band_centre_of_the_bonded_atoms_when_clean_eV": -2.13, "largest_move_of_a_slab_atom_Å": 0.13, "wavenumbers_cm-1": "67 116 132 243 245 302 330 406 429 469 613 694 775 922 973 1064 1078 1119 1161 1203 1232 1376 1395 1409 1417 1419 1432 1438 2906 2909 2959 2978 2984 3024 3029 3030", "poses_and_their_eV_above_it_on_the_structures_mesh": [["C to 1 Ir; N to 1 Ir", 0.0], ["C to 1 Ir; N to 1 Ir", 0.73]], "structure_Å": "C1 0.00 0.00 2.14; H2 0.57 0.79 2.64; H3 -0.98 -0.12 2.62; N4 0.76 -1.30 2.23; C5 2.05 -1.10 2.95; H6 2.63 -2.03 2.92; H7 2.62 -0.30 2.47; H8 1.83 -0.82 4.00; C9 -0.02 -2.32 2.97; H10 -0.15 -2.00 4.02; H11 0.51 -3.28 2.93; H12 -1.00 -2.44 2.50; Ir(s) -0.30 0.53 0.13; Ir(s) 1.05 -1.81 0.12"}, "run_times": ["a search for a fragment's poses with the learned potential PET-MAD (108 atoms): 460 s on 16 vCPUs (AMD EPYC).", "relaxations with a learned potential, and not DFT (108 atoms): 25 s on one shared H100.", "rev-vdW-DF2 relaxation of a slab, 3 runs (96 to 108 atoms): 58 to 348 s each on 16 vCPUs (AMD EPYC, Intel Xeon).", "rev-vdW-DF2 single point on a slab, with a search for lower electronic states, 3 runs (96 to 108 atoms): 30 to 457 s each on 16 vCPUs (AMD EPYC).", "r²SCAN+rVV10 single point on a slab, with a search for lower electronic states, 2 runs (96 to 108 atoms): 206 to 356 s each on 16 vCPUs (AMD EPYC, Intel Xeon).", "optB88-vdW single point on a slab, with a search for lower electronic states, 2 runs (96 to 108 atoms): 52 to 73 s each on 16 vCPUs (AMD EPYC).", "RPBE single point on a slab, with a search for lower electronic states, 2 runs (96 to 108 atoms): 39 to 81 s each on 16 vCPUs (AMD EPYC).", "rev-vdW-DF2 force constants of an adsorbate by finite differences in the DFT code, 2 runs (108 atoms): 812 to 2,534 s each on 16 vCPUs (AMD EPYC, Intel Xeon)."]}